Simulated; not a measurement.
{"formula": "Ca6SeS5", "space_group": "C2/m", "property": "band gap under pressure", "method": {"name": "r²SCAN, from cells of slightly less and more volume with the shape and atoms relaxed, at 0 K", "program": "dft", "known_error": "In our tests of r²SCAN on nine mostly stiff crystals without moments, the gap's dE/d ln V was on average 1.0 eV from the measured one and its dE/dP 7 meV per GPa, though a soft crystal's error per GPa can be many times that."}, "notes": ["The remaining notes are on the crystal's structure and ground state.", "The gap in r²SCAN is typically 20 to 30% too narrow, by our tests."], "structure": {"cell": {"a": 7.027, "b": 12.169, "c": 7.025, "beta": 109.48}, "sites": [["Ca", "4i", 0.2548, 0, 0.7464], ["Ca", "8j", 0.2461, 0.3303, 0.7476], ["Se", "2a", 0, 0, 0], ["S", "2d", 0, 0.5, 0.5], ["S", "4g", 0, 0.3334, 0], ["S", "4h", 0, 0.166, 0.5]], "relaxed_in": "r²SCAN", "starting_structure": "a calculated one from the Alexandria database"}, "values": {"gap_slope_with_pressure_meV_per_GPa": -38.3, "gap_slope_with_log_volume_eV": 2.28, "least_direct_gap_slope_with_log_volume_eV": 1.32, "hydrostatic_bulk_modulus_GPa": 59.6}, "ground_state": {"method": "r²SCAN", "program": "dft", "energy_above_hull_meV_per_atom": 5, "band_gap_eV": 2.73, "magnetic_order": "none"}, "notes_on_the_results": {"notes": ["With 2% less and more volume (steps of 0.02 in ln V), and the shape and atoms relaxed, the pressure changes by +1.24 and −1.14 GPa, which is a bulk modulus of 59.6 GPa. Each 1% of volume changes a by 0.33%, b by 0.34% and c by 0.33%, and the angles too.", "The r²SCAN gap changes by −47 meV when squeezed and by +44 meV when stretched, so dE/d ln V is 2.28 eV and dE/dP is −38.3 meV per GPa.", "The least direct gap changes by −28 meV when squeezed and by +25 meV when stretched, so its dE/d ln V is 1.32 eV and its dE/dP is −22.2 meV per GPa."]}, "run_times": {"this_property": ["r²SCAN relaxation in a fixed cell, 7 runs (12 atoms, 135 k-points): from 12 s (2 steps) to 16 s (3 steps) on 16 vCPUs (AMD EPYC), summing to 95 s.", "r²SCAN single point with band energies, 3 runs (12 atoms, 36 k-points): from 16 s (bands at 25 k-points) to 18 s (bands at 45 k-points) on 4 vCPUs (AMD EPYC), summing to 50 s.", "Together these used 29 vCPU-minutes."]}}